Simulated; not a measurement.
{"formula": "MnNiRh4Ga2", "space_group": "P4/mmm", "property": "magnetocrystalline anisotropy and orbital moments", "method": {"name": "r²SCAN with spin–orbit coupling, in the projected form, by second variation, summed by tetrahedra", "program": "dft", "known_error": "On 20 ferromagnetic metals in our tests, given their measured structures and orders, it had the measured easy direction for 16 and the anisotropy constant within a factor of two for 10, but another order can reverse its sign. r²SCAN has no unique form for spins that can tilt. On 60 random magnets with small cells, in the DFT code but with smearing, older PAW data and coarser k-meshes, the spin–orbit part in its multicollinear form, which we trust less, differed from the projected form's by a median of 21%, and had the other sign for 6. In the projected form, second variation came within 10% of self-consistent runs for 56 of the 58 of those that had both."}, "notes": ["The anisotropy is for 0 K, and includes the dipolar energy. We haven't tested the orbital moments against measurements.", "An element's sites are numbered as they come in the structure.", "The remaining notes are on the crystal's structure and ground state.", "r²SCAN can give a metal moments that are too large, or that the real one lacks, and can choose the wrong order."], "structure": {"cell": {"a": 4.226, "c": 5.973}, "sites": [["Mn", "1a", 0, 0, 0], ["Ni", "1d", 0.5, 0.5, 0.5], ["Rh", "4i", 0, 0.5, 0.2563], ["Ga", "1b", 0, 0, 0.5], ["Ga", "1c", 0.5, 0.5, 0]], "relaxed_in": "r²SCAN", "starting_structure": "a calculated one from the Open Quantum Materials Database"}, "values": {"anisotropy_constant_MJ_per_m3": -0.21, "anisotropy_energy_meV_per_magnetic_atom": -0.07, "easy_plane_at_right_angles_to": "c", "direction_is_clear_of_the_k_point_error": true, "field_that_turns_it_out_of_the_plane_T": 0.7, "spin_magnetisation_T": 0.75, "orbital_moments_μB": {"spins along c": {"Mn": 0.021, "Ni": 0.087, "Rh": 0.022, "Ga1": 0.001}, "spins along a": {"Mn": 0.021, "Ni": 0.09, "Rh": 0.019, "Ga1": 0.003}}}, "ground_state": {"method": "r²SCAN", "program": "dft", "energy_above_hull_meV_per_atom": 0, "magnetic_order": "ferromagnetic"}, "notes_on_the_results": {"notes": ["Spin–orbit coupling is added to the collinear state by second variation. In r²SCAN the spin moments within atomic spheres are Mn 3.86, Ni 1.17, Rh 0.52, Ga2 −0.04 μB. The magnetic atoms are taken to be those of Mn and Ni.", "The spins lie in the plane at right angles to c. Along c they cost 0.070 meV per magnetic atom more, so K = −0.210 MJ/m³, to within about 0.057 from the k-points and how they are summed.", "In meV per magnetic atom, the energy along a less that along c is made of −0.0266 from spin–orbit coupling in second variation with smearing, −0.0382 from removing the smearing and −0.0052 from the dipolar fields between the atoms (without a sample's shape). Half the change in each element's spin–orbit energy is Mn +0.0010, Ni +0.0120, Rh −0.0297, Ga −0.0138. That splits what two elements cause together equally between them, and would add up to the first part if second order were exact. The shares leave out what removing the smearing adds, so they are at best a rough guide to which element causes the anisotropy.", "Orbital moments are means over a site's atoms, projected on orthogonalised (Löwdin) atomic orbitals, in second variation, and positive where parallel to the atom's spin.", "As a magnet it has no easy axis, and so no magnetic hardness.", "The dipolar part is summed over the spin density of the run without spin–orbit coupling. It leaves out each atom's field on itself, taking an atom to be all the points that lie nearest to it.", "In its projected form, r²SCAN sees the spin density only along the direction that is being tested, so a tilt of the spins away from that direction has no exchange field.", "The finest k-mesh has 15,309 points. The directions' energies are summed on it by tetrahedra, which have no smearing but converge more slowly with the k-mesh. The density, the spin and orbital moments and the elements' shares have a Gaussian smearing of 0.1 eV. The PAW data and the cutoff, of 528 eV, are the defaults of the DFT code."]}, "run_times": {"this_property": ["r²SCAN single point (8 atoms, 567 k-points, spin-polarised): 24 s on 4 vCPUs (Intel Xeon).", "NumPy and SciPy, dipolar sum over the spin density: 4 s on 4 vCPUs (Intel Xeon).", "r²SCAN single point with force-theorem magnetic anisotropy, continued from the converged state, 2 runs (8 atoms, 567 k-points, spin-polarised): 3.5 min (4,536-point k-mesh for the non-self-consistent bands) and 7.8 min (15,309-point k-mesh for the non-self-consistent bands) on 4 vCPUs (Intel Xeon).", "Together these used 47 vCPU-minutes."]}}